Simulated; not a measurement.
{"formula": "CsAgBeCl4", "space_group": "P2_1/m", "property": "relaxed structure and formation energy", "method": {"name": "r²SCAN+rVV10", "program": "dft"}, "notes": ["A learned potential took the relaxation's first steps, and DFT finished it. No distortion of lower symmetry was looked for, except any that an order of spins or orbitals brings, so the crystal may be unstable against one.", "The hull is built from a list of measured and predicted phases of these elements, in the same method. Most of those were relaxed by a learned potential and then loosely by DFT, which in a few left the potential's cell as it was.", "In our tests the cohesive energies of 22 transition metals missed by 0.4 eV per atom on average, and a compound carries its elements' errors in proportion.", "A label such as Cl1 counts that element's sites, in the structure's order.", "The formation energy is relative to bcc Cs, fcc Ag, hcp Be and Cl₂ molecules.", "Our list of phases has no other structure of this formula, so none was compared.", "r²SCAN+rVV10 puts Cu's and Ag's filled d levels too high, so such a compound's gap is typically 1 to 2 eV too narrow, and can close."], "structure": {"cell": {"a": 5.848, "b": 6.928, "c": 9.014, "beta": 106.43}, "sites": [["Cs", "2e", 0.2355, 0.25, 0.3972], ["Ag", "2e", 0.6544, 0.25, 0.9866], ["Be", "2e", 0.1411, 0.25, 0.7968], ["Cl", "2e", 0.0987, 0.25, 0.0099], ["Cl", "2e", 0.8339, 0.25, 0.628], ["Cl", "4f", 0.3412, 0.0122, 0.777]], "relaxed_in": "r²SCAN+rVV10", "before_relaxation": {"source": "a calculated one from the Alexandria database", "space_group": "P2_1/m", "cell": {"a": 6.177, "b": 7.183, "c": 9.284, "beta": 108.46}, "sites": [["Cs", "2e", 0.2278, 0.25, 0.3957], ["Ag", "2e", 0.6575, 0.25, 0.9866], ["Be", "2e", 0.1365, 0.25, 0.801], ["Cl", "2e", 0.0806, 0.25, 0.003], ["Cl", "2e", 0.847, 0.25, 0.6224], ["Cl", "4f", 0.3339, 0.0211, 0.789]]}}, "values": {"formation_energy_eV_per_atom": -1.645, "energy_above_hull_meV_per_atom": 10, "cohesive_energy_eV_per_atom": 3.51, "band_gap_eV": 4.01, "gap_is_direct": false, "least_direct_gap_eV": 4.1, "density_g_per_cm3": 3.71, "volume_Å3_per_atom": 25.02, "magnetic_order": "none", "dimensions_of_bonding": 3, "is_polar": false, "nearest_neighbours_Å": {"Be–Cl": 2.0, "Ag–Cl": 2.55, "Cs–Cl": 3.35}, "neighbours": {"Cs": "11 Cl at 3.35 to 3.76 Å", "Ag": "5 Cl (1 at 2.55, 2 at 2.77 and 2 at 2.79 Å) [distorted AgCl₅ square pyramid; 1 more Cl at 3.32 Å]", "Be": "4 Cl (1 at 2.00, 1 at 2.01 and 2 at 2.06 Å) [BeCl₄ tetrahedron, angles 106 to 114°]", "Cl1": "1 Be at 2.01 Å, 1 Ag at 2.55 Å and 1 Cs at 3.35 Å", "Cl2": "1 Be at 2.00 Å and 4 Cs (2 at 3.49, 1 at 3.53 and 1 at 3.55 Å)", "Cl3": "1 Be at 2.06 Å, 2 Ag at 2.77 and 2.79 Å and 3 Cs (1 at 3.69, 1 at 3.75 and 1 at 3.76 Å)"}, "shortest_distances_of_other_pairs_Å": {"Ag–Be": 3.01, "Cs–Be": 3.8, "Ag–Ag": 3.95}, "lowest_mixture_of_other_formulas": [{"formula": "CsBeCl3", "space_group": "C2/m", "share_of_atoms": 0.714, "formation_energy_eV_per_atom": -2.049, "structure_is_from": "OQMD"}, {"formula": "AgCl", "space_group": "Fm-3m", "share_of_atoms": 0.286, "formation_energy_eV_per_atom": -0.673, "structure_is_from": "the Materials Project"}], "energy_above_that_mixture_meV_per_atom": 10}, "notes_on_the_results": {"notes": ["Through its 5 Cl, Ag shares edges with 2 Ag and 1 Be, and corners with 3 Be. Through its 4 Cl, Be shares an edge with 1 Ag, and corners with 3 Ag. That count leaves out Cs.", "No moments survive from a start with parallel spins.", "The band gap is indirect, from a point near k = (0.5, 0.34, 0) to Γ. The least direct gap lies at Γ. Here k is in the reciprocal axes of the conventional cell."], "on_the_method": {"known_error": "On compounds with a large volume per atom in our tests, it missed measured formation enthalpies by 0.06 eV per atom and volumes by 1.7% on average. Its competing phases and elements may have used any of our builds. Put on one zero, their energies agreed within 0.13 meV per atom in nine of ten, but about one magnetic run in fifty ended in another state."}}, "run_times": {"relaxation_and_ground_state": ["The learned potential PET-MAD, first guess at the structure, which DFT may not use (14 atoms): 19 s on 4 vCPUs (Intel Xeon).", "r²SCAN+rVV10 single point (14 atoms, 24 k-points, spin-polarised): 9 s on 4 vCPUs (AMD EPYC).", "r²SCAN+rVV10 single point (14 atoms, 120 k-points): 9 s on 16 vCPUs (Intel Xeon).", "r²SCAN+rVV10 relaxation (14 atoms, 24 k-points, 6 steps): 9 s on 16 vCPUs (Intel Xeon).", "r²SCAN+rVV10 single point with band energies (14 atoms, 30 k-points, bands at 75 k-points): 11 s on 16 vCPUs (Intel Xeon).", "r²SCAN+rVV10 single point with band energies (14 atoms, 30 k-points, bands at 18 k-points): 21 s on 4 vCPUs (Intel Xeon).", "Together these used 11 vCPU-minutes."]}}